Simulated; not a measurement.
{"formula": "Pb3SnTe4", "space_group": "Pmn2_1", "property": "relaxed structure and formation energy", "method": {"name": "r²SCAN+rVV10", "program": "dft", "known_error": "On compounds with a large volume per atom in our tests, it missed measured formation enthalpies by 0.06 eV per atom and volumes by 1.7% on average. Its competing phases and elements may have used one too. Put on one zero, their energies agreed within 0.13 meV per atom in nine of ten, but about one magnetic run in fifty ended in another state."}, "notes": ["The values with spin–orbit coupling rest on a further run, with no atom moved. All the others leave it out. In our tests on four compounds of Pb, formation energies lay 0.12 eV per atom below measured enthalpies on average without the coupling, and 0.03 below with it.", "The hull is built from a list of measured and predicted phases of these elements, in the same method. Most of those were relaxed by a learned potential and then loosely by DFT, which in a few left the potential's cell as it was.", "Without spin–orbit coupling, which lowers free atoms of Tl, Pb, Bi and Po, the cohesive energy is too high.", "A label such as Pb1 counts that element's sites, in the structure's order.", "The formation energy is relative to fcc Pb, grey Sn and trigonal Te.", "Its two gaps alone don't show whether spin–orbit coupling has inverted the bands.", "Without spin–orbit coupling, the gap in r²SCAN+rVV10 of a compound of Pb, Bi or Po can be far wider than the real one, as it is in PbTe and Bi₂Te₃.", "With spin–orbit coupling a gap in r²SCAN+rVV10 is usually too narrow, unless the bands are inverted, so it needn't be nearer the real one than the gap without."], "structure": {"cell": {"a": 8.939, "b": 10.896, "c": 6.515}, "sites": [["Pb", "2a", 0, 0.1804, 0], ["Pb", "4b", 0.2262, 0.6602, 0.0023], ["Sn", "2a", 0, 0.8448, 0.514], ["Te", "2a", 0, 0.1789, 0.4941], ["Te", "2a", 0, 0.8781, 0.9784], ["Te", "4b", 0.2256, 0.6465, 0.493]], "relaxed_in": "r²SCAN+rVV10", "before_relaxation": {"source": "a calculated one from the Alexandria database", "space_group": "Pmn2_1", "cell": {"a": 9.812, "b": 10.47, "c": 6.574}, "sites": [["Pb", "2a", 0, 0.1776, 0], ["Pb", "4b", 0.2404, 0.6636, 0.0014], ["Sn", "2a", 0, 0.8442, 0.5116], ["Te", "2a", 0, 0.1712, 0.4913], ["Te", "2a", 0, 0.8676, 0.9813], ["Te", "4b", 0.2293, 0.6538, 0.4908]]}}, "values": {"formation_energy_eV_per_atom": -0.283, "energy_above_hull_meV_per_atom": 155, "cohesive_energy_eV_per_atom": 3.13, "band_gap_eV": 0.85, "gap_is_direct": false, "least_direct_gap_eV": 0.98, "density_g_per_cm3": 6.55, "volume_Å3_per_atom": 39.66, "magnetic_order": "none", "formation_energy_with_spin_orbit_eV_per_atom": -0.226, "band_gap_with_spin_orbit_eV": 0.58, "least_direct_gap_with_spin_orbit_eV": 0.65, "dimensions_of_bonding": 3, "is_polar": true, "nearest_neighbours_Å": {"Sn–Te": 2.96, "Pb–Te": 3.01}, "neighbours": {"Pb1": "5 Te (2 at 3.09, 1 at 3.22 and 2 at 3.30 Å) [PbTe₅ trigonal bipyramid]", "Pb2": "5 Te at 3.01 to 3.37 Å", "Sn": "5 Te (3 at 2.96 to 3.05 and 2 at 3.51 to 3.64 Å)", "Te1": "4 Pb (2 at 3.01, 1 at 3.22 and 1 at 3.30 Å) and 1 Sn at 3.64 Å", "Te2": "2 Sn at 3.05 and 3.51 Å and 3 Pb (2 at 3.12 and 1 at 3.30 Å)", "Te3": "1 Sn at 2.96 Å and 4 Pb at 3.09 to 3.37 Å"}, "lowest_mixture_of_other_formulas": [{"formula": "PbTe", "space_group": "Fm-3m", "share_of_atoms": 0.75, "formation_energy_eV_per_atom": -0.489, "structure_is_from": "the Materials Project"}, {"formula": "SnTe", "space_group": "Fm-3m", "share_of_atoms": 0.25, "formation_energy_eV_per_atom": -0.283, "structure_is_from": "the Materials Project"}], "energy_above_that_mixture_meV_per_atom": 155}, "notes_on_the_results": {"notes": ["DFT reaches this structure both by itself and after a learned potential has taken the relaxation's first steps. No distortion of lower symmetry was looked for, except any that an order of spins or orbitals brings, so the crystal may be unstable against one.", "Through its 5 Te, each Pb shares edges with 4 Pb and 2 Sn, and corners with 6 Pb (Pb–Te–Pb 81 to 179°) and 2 Sn. Through its 5 Te, Sn shares edges with 6 Pb, and corners with 6 Pb and 2 Sn (Sn–Te–Sn 167°).", "Another structure of this formula, one from the Materials Project in space group P4/mmm, lies 151 meV per atom below the crystal. That structure has a formation energy of −0.433 eV per atom and 33.6 Å³ per atom, and is listed with 8 atoms in its primitive cell. On its own mesh of k-points, that structure's gap is 0.5 eV in r²SCAN+rVV10 (a full calculation, which looks between those k-points, may find it up to 1 eV narrower, or closed).", "No moments survive from a start with parallel spins.", "The band gap is indirect, from a point near k = (0.2, 0.01, 0.43) to a point near k = (0.41, 0, 0.07). The least direct gap lies at a point near k = (0.43, 0, 0). Here k is in the reciprocal axes of the conventional cell."]}, "run_times": {"relaxation_and_ground_state": ["The learned potential PET-MAD, first guess at the structure, which DFT may not use (16 atoms): 14 s on 4 vCPUs (Intel Xeon).", "r²SCAN+rVV10 single point, 3 runs (16 atoms): from 20 s (24 k-points) to 52 s (18 k-points, spin-polarised) on 4 vCPUs (AMD EPYC), summing to 1.9 min.", "r²SCAN+rVV10 relaxation, 4 runs (16 atoms): from 11 s (16 k-points, 4 steps) to 30 s (36 k-points, 11 steps) on 16 vCPUs (AMD EPYC), summing to 83 s.", "r²SCAN+rVV10 single point with band energies, 4 runs (16 atoms, 54 k-points): from 15 s (bands at 10 k-points) to 46 s (bands at 74 k-points) on 16 vCPUs (AMD EPYC), summing to 1.8 min.", "r²SCAN+rVV10+SOC single point with band energies, 2 runs (16 atoms, 24 k-points): 34 s (bands at 15 k-points) and 46 s (with a search for the band edges over many further k-points) on 16 vCPUs (AMD EPYC).", "Together these used 81 vCPU-minutes."]}}